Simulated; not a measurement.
{"series": "O K edges: oxygen vacancies in amorphous In–Ga–Zn oxides with Ga:Zn = 1:1", "what_changes": "In's share of the cations, and the rate of cooling where the members' names differ in it", "about": "These values are gathered from the members' own records, and the series may have further members that aren't given here. A pair of members is compared in the methods that have both. The methods disagree on it if two put it in opposite orders, each by more than any stated margin, and it's otherwise too close to tell if one is within that margin. Signs are counted likewise. A percentage is null where the mean size is within the margin. Agreement between methods doesn't show that they're right.", "quantities": [{"quantity": "the mean over a film of the change from the perfect film in the edge of the most changed O within 4 Å at charge +2, in eV", "methods_and_checks": ["Plane-wave PAW DFT in VASP 6.6.1, with the potentials In_d, Ga_d_GW, Zn, O and H, at 450 eV, in a periodic amorphous cell of about 72 metal atoms, made self-consistent at the one k-point (¼, ¼, ¼). Each run begins with a rough one in PBEsol, which in a charged cell gives a BRMIX warning, as it starts from neutral atoms. Every run is a single point at a structure that r²SCAN relaxed in our DFT code, in a cell that a learned potential had quenched. A defect's structure is a minimum from a search about one site. It needn't be the lowest there, nor its charge the stable one. The cell has one defect for about 100 O, and a uniform background cancels any charge. Its O are matched to the perfect film's by the least movement, which also names any vacant site, and a distance from the defect is from the nearest of that site and its H. The O K edge is the absorption of X-rays by one O's 1s electron, in the dipole approximation, as the mean of three polarisations. The cell is made self-consistent, without spin, with a whole 1s electron or half of one taken from that O and from the cell, in the meta-GGA r²SCAN or LAK. With that density held, the empty levels are found at four special k-points. A line's energy is its level, plus the cost in total energy of the whole hole in the same functional, plus one constant for each method, which puts crystalline ZnO's highest peak at 537.6 eV, the median of seven published spectra, which span 1.1 eV. Lines are Gaussians, 1 eV wide at half height, and there are no vibrations or excitations of a second electron. Everything is for 528 to 548 eV. The edge is where the cross-section first reaches 0.25 Mb, the mean energy is weighted by it, and a peak is a maximum that stands out by 3% of the highest. An initial-state shift is the depth of r²SCAN's 1s level with no hole, less the mean in the perfect cell. For that, the levels of the half of the atoms that lie furthest from the defect are aligned with the perfect cell's. The O is the hydroxyl's, or at a vacancy the one within 4 Å whose level the vacancy changes most, up or down. It's compared with the O at the same site of the perfect film. A film's spectrum would be the mean over all its O. In, Ga and Zn count as bonded to O within 2.65, 2.35 and 2.5 Å, and to H within 2.45, 2.2 and 2.25, and H to O within 1.3. At three sites in r²SCAN with a whole hole, a 3×3×3 mesh in place of the four k-points changed the cross-section by 1% on average, and moved the edge and peaks by at most 0.1 eV, though a faint peak can come or go. No larger cell was tried, and no second code has repeated a spectrum. Six measured peaks of crystalline β-Ga₂O₃, In₂O₃ and Mg(OH)₂ were compared with our nearest ones. On the scale that we had fixed beforehand, from the highest peaks of ZnO and MgO, r²SCAN's with a whole hole were 1.0 eV off on average, or 30% of the peaks' spacing, which misses our bar of 15%. That matched different peaks of MgO, so after seeing the spectra we set the scale here on ZnO alone. On it the miss is 0.5 eV (15%) with a whole hole in either functional, which is no fresh test. Half a hole does as well on the oxides, but gives no separate first peak in the hydroxide. The heights weren't checked, and we found no measured spectrum of a film like these or of a defect. Sites with no such form, which can be most of them, give no value. Two sites that lead to one form count once, and a quantity is over those that have it in all its methods. The methods share their atoms, so they can agree on a difference that is only the sample's scatter."], "members": [{"member": "In:Ga:Zn = 0:1:1, cooled at 10 K/ps", "note": "Over 36 values, with a standard error of about 0.08. In 19, the form leaves a lasting rearrangement of the film. In 8, the form lies over another that a wider search found at its site.", "r²SCAN, whole hole": 0.01, "r²SCAN, half a hole": -0.03, "LAK, whole hole": -0.04}, {"member": "In:Ga:Zn = 1:1:1, cooled at 10 K/ps", "note": "Over 71 values, with a standard error of about 0.05. In 12, the form lies over another that a wider search found at its site. In 19, the form leaves a lasting rearrangement of the film.", "r²SCAN, whole hole": -0.05, "r²SCAN, half a hole": -0.1, "LAK, whole hole": -0.09}, {"member": "In:Ga:Zn = 2:1:1, cooled at 10 K/ps", "note": "Over 34 values, with a standard error of about 0.07. In 4, the form lies over another that a wider search found at its site. In 1, the form relaxes to another structure in HSE06. In 16, the form leaves a lasting rearrangement of the film.", "r²SCAN, whole hole": -0.07, "r²SCAN, half a hole": -0.15, "LAK, whole hole": -0.11}, {"member": "In:Ga:Zn = 3:1:1, cooled at 10 K/ps", "note": "Over 34 values, with a standard error of about 0.07. In 10, the form leaves a lasting rearrangement of the film. In 1, the form relaxes to another structure in HSE06. In 5, the form lies over another that a wider search found at its site.", "r²SCAN, whole hole": -0.1, "r²SCAN, half a hole": -0.15, "LAK, whole hole": -0.14}, {"member": "In:Ga:Zn = 4:1:1, cooled at 10 K/ps", "note": "Over 31 values, with a standard error of about 0.06. In 14, the form leaves a lasting rearrangement of the film. In 5, the form lies over another that a wider search found at its site.", "r²SCAN, whole hole": -0.22, "r²SCAN, half a hole": -0.28, "LAK, whole hole": -0.25}, {"member": "In:Ga:Zn = 10:1:1, cooled at 30 K/ps", "note": "Over 33 values, with a standard error of about 0.06. In 7, the form lies over another that a wider search found at its site. In 9, the form leaves a lasting rearrangement of the film. In 2, the form relaxes to another structure in HSE06.", "r²SCAN, whole hole": -0.2, "r²SCAN, half a hole": -0.24, "LAK, whole hole": -0.25}], "agreement": {"margin": 0.12, "all methods": {"on_each_member's_sign": {"agree": 2, "disagree": 0, "too_close_to_tell": 4}, "on_each_pair's_order": {"agree": 5, "disagree": 0, "too_close_to_tell": 10}}, "r²SCAN, half a hole against r²SCAN, whole hole": {"on_each_member's_sign": {"agree": 2, "disagree": 0, "too_close_to_tell": 4}, "on_each_pair's_order": {"agree": 5, "disagree": 0, "too_close_to_tell": 10}, "mean_difference": -0.0533, "mean_absolute_difference_as_percent_of_the_mean_size": null, "mean_absolute_difference_in_changes_between_members_as_percent_of_their_mean_size": null}, "LAK, whole hole against r²SCAN, whole hole": {"on_each_member's_sign": {"agree": 2, "disagree": 0, "too_close_to_tell": 4}, "on_each_pair's_order": {"agree": 6, "disagree": 0, "too_close_to_tell": 9}, "mean_difference": -0.0417, "mean_absolute_difference_as_percent_of_the_mean_size": null, "mean_absolute_difference_in_changes_between_members_as_percent_of_their_mean_size": null}}}, {"quantity": "the mean over a film of the change from the perfect film in the edge of the most changed O within 4 Å at charge 0, in eV", "methods_and_checks": ["Plane-wave PAW DFT in VASP 6.6.1, with the potentials In_d, Ga_d_GW, Zn, O and H, at 450 eV, in a periodic amorphous cell of about 72 metal atoms, made self-consistent at the one k-point (¼, ¼, ¼). Each run begins with a rough one in PBEsol, which in a charged cell gives a BRMIX warning, as it starts from neutral atoms. Every run is a single point at a structure that r²SCAN relaxed in our DFT code, in a cell that a learned potential had quenched. A defect's structure is a minimum from a search about one site. It needn't be the lowest there, nor its charge the stable one. The cell has one defect for about 100 O, and a uniform background cancels any charge. Its O are matched to the perfect film's by the least movement, which also names any vacant site, and a distance from the defect is from the nearest of that site and its H. The O K edge is the absorption of X-rays by one O's 1s electron, in the dipole approximation, as the mean of three polarisations. The cell is made self-consistent, without spin, with a whole 1s electron or half of one taken from that O and from the cell, in the meta-GGA r²SCAN or LAK. With that density held, the empty levels are found at four special k-points. A line's energy is its level, plus the cost in total energy of the whole hole in the same functional, plus one constant for each method, which puts crystalline ZnO's highest peak at 537.6 eV, the median of seven published spectra, which span 1.1 eV. Lines are Gaussians, 1 eV wide at half height, and there are no vibrations or excitations of a second electron. Everything is for 528 to 548 eV. The edge is where the cross-section first reaches 0.25 Mb, the mean energy is weighted by it, and a peak is a maximum that stands out by 3% of the highest. An initial-state shift is the depth of r²SCAN's 1s level with no hole, less the mean in the perfect cell. For that, the levels of the half of the atoms that lie furthest from the defect are aligned with the perfect cell's. The O is the hydroxyl's, or at a vacancy the one within 4 Å whose level the vacancy changes most, up or down. It's compared with the O at the same site of the perfect film. A film's spectrum would be the mean over all its O. In, Ga and Zn count as bonded to O within 2.65, 2.35 and 2.5 Å, and to H within 2.45, 2.2 and 2.25, and H to O within 1.3. At three sites in r²SCAN with a whole hole, a 3×3×3 mesh in place of the four k-points changed the cross-section by 1% on average, and moved the edge and peaks by at most 0.1 eV, though a faint peak can come or go. No larger cell was tried, and no second code has repeated a spectrum. Six measured peaks of crystalline β-Ga₂O₃, In₂O₃ and Mg(OH)₂ were compared with our nearest ones. On the scale that we had fixed beforehand, from the highest peaks of ZnO and MgO, r²SCAN's with a whole hole were 1.0 eV off on average, or 30% of the peaks' spacing, which misses our bar of 15%. That matched different peaks of MgO, so after seeing the spectra we set the scale here on ZnO alone. On it the miss is 0.5 eV (15%) with a whole hole in either functional, which is no fresh test. Half a hole does as well on the oxides, but gives no separate first peak in the hydroxide. The heights weren't checked, and we found no measured spectrum of a film like these or of a defect. Sites with no such form, which can be most of them, give no value. Two sites that lead to one form count once, and a quantity is over those that have it in all its methods. The methods share their atoms, so they can agree on a difference that is only the sample's scatter."], "members": [{"member": "In:Ga:Zn = 0:1:1, cooled at 10 K/ps", "note": "Over 32 values, with a standard error of about 0.07. In 3, the form leaves a lasting rearrangement of the film.", "r²SCAN, whole hole": -0.29, "r²SCAN, half a hole": -0.39, "LAK, whole hole": -0.3}, {"member": "In:Ga:Zn = 1:1:1, cooled at 10 K/ps", "note": "Over 64 values, with a standard error of about 0.05. In 6, the form is shallow in r²SCAN, and may ionise in a larger cell. In 7, the form leaves a lasting rearrangement of the film.", "r²SCAN, whole hole": -0.23, "r²SCAN, half a hole": -0.32, "LAK, whole hole": -0.24}, {"member": "In:Ga:Zn = 2:1:1, cooled at 10 K/ps", "note": "Over 33 values, with a standard error of about 0.06. In 4, the form leaves a lasting rearrangement of the film. In 3, the form is shallow in r²SCAN, and may ionise in a larger cell. In 1, the form lies over another that a wider search found at its site.", "r²SCAN, whole hole": -0.33, "r²SCAN, half a hole": -0.42, "LAK, whole hole": -0.35}, {"member": "In:Ga:Zn = 3:1:1, cooled at 10 K/ps", "note": "Over 31 values, with a standard error of about 0.05. In 9, the form is shallow in r²SCAN, and may ionise in a larger cell. In 1, the form lies over another that a wider search found at its site. In 5, the form leaves a lasting rearrangement of the film. In 1, the form relaxes to another structure in HSE06.", "r²SCAN, whole hole": -0.33, "r²SCAN, half a hole": -0.45, "LAK, whole hole": -0.35}, {"member": "In:Ga:Zn = 4:1:1, cooled at 10 K/ps", "note": "Over 25 values, with a standard error of about 0.07. In 2, the form relaxes to another structure in HSE06. In 6, the form is shallow in r²SCAN, and may ionise in a larger cell. In 3, the form leaves a lasting rearrangement of the film. In 1, the form lies over another that a wider search found at its site.", "r²SCAN, whole hole": -0.29, "r²SCAN, half a hole": -0.43, "LAK, whole hole": -0.3}, {"member": "In:Ga:Zn = 10:1:1, cooled at 30 K/ps", "note": "Over 26 values, with a standard error of about 0.05. In 11, the form is shallow in r²SCAN, and may ionise in a larger cell. In 4, the form leaves a lasting rearrangement of the film. In 1, the form lies over another that a wider search found at its site. In 1, the form relaxes to another structure in HSE06.", "r²SCAN, whole hole": -0.4, "r²SCAN, half a hole": -0.49, "LAK, whole hole": -0.41}], "agreement": {"margin": 0.1, "all methods": {"on_each_member's_sign": {"agree": 6, "disagree": 0}, "on_each_pair's_order": {"agree": 1, "disagree": 0, "too_close_to_tell": 14}}, "r²SCAN, half a hole against r²SCAN, whole hole": {"on_each_member's_sign": {"agree": 6, "disagree": 0}, "on_each_pair's_order": {"agree": 1, "disagree": 0, "too_close_to_tell": 14}, "mean_difference": -0.105, "mean_absolute_difference_as_percent_of_the_mean_size": 33.7, "mean_absolute_difference_in_changes_between_members_as_percent_of_their_mean_size": null}, "LAK, whole hole against r²SCAN, whole hole": {"on_each_member's_sign": {"agree": 6, "disagree": 0}, "on_each_pair's_order": {"agree": 3, "disagree": 0, "too_close_to_tell": 12}, "mean_difference": -0.0133, "mean_absolute_difference_as_percent_of_the_mean_size": 4.3, "mean_absolute_difference_in_changes_between_members_as_percent_of_their_mean_size": null}}}, {"quantity": "the mean over a film of the change from the perfect film in the mean energy of the most changed O within 4 Å at charge +2, in eV", "methods_and_checks": ["Plane-wave PAW DFT in VASP 6.6.1, with the potentials In_d, Ga_d_GW, Zn, O and H, at 450 eV, in a periodic amorphous cell of about 72 metal atoms, made self-consistent at the one k-point (¼, ¼, ¼). Each run begins with a rough one in PBEsol, which in a charged cell gives a BRMIX warning, as it starts from neutral atoms. Every run is a single point at a structure that r²SCAN relaxed in our DFT code, in a cell that a learned potential had quenched. A defect's structure is a minimum from a search about one site. It needn't be the lowest there, nor its charge the stable one. The cell has one defect for about 100 O, and a uniform background cancels any charge. Its O are matched to the perfect film's by the least movement, which also names any vacant site, and a distance from the defect is from the nearest of that site and its H. The O K edge is the absorption of X-rays by one O's 1s electron, in the dipole approximation, as the mean of three polarisations. The cell is made self-consistent, without spin, with a whole 1s electron or half of one taken from that O and from the cell, in the meta-GGA r²SCAN or LAK. With that density held, the empty levels are found at four special k-points. A line's energy is its level, plus the cost in total energy of the whole hole in the same functional, plus one constant for each method, which puts crystalline ZnO's highest peak at 537.6 eV, the median of seven published spectra, which span 1.1 eV. Lines are Gaussians, 1 eV wide at half height, and there are no vibrations or excitations of a second electron. Everything is for 528 to 548 eV. The edge is where the cross-section first reaches 0.25 Mb, the mean energy is weighted by it, and a peak is a maximum that stands out by 3% of the highest. An initial-state shift is the depth of r²SCAN's 1s level with no hole, less the mean in the perfect cell. For that, the levels of the half of the atoms that lie furthest from the defect are aligned with the perfect cell's. The O is the hydroxyl's, or at a vacancy the one within 4 Å whose level the vacancy changes most, up or down. It's compared with the O at the same site of the perfect film. A film's spectrum would be the mean over all its O. In, Ga and Zn count as bonded to O within 2.65, 2.35 and 2.5 Å, and to H within 2.45, 2.2 and 2.25, and H to O within 1.3. At three sites in r²SCAN with a whole hole, a 3×3×3 mesh in place of the four k-points changed the cross-section by 1% on average, and moved the edge and peaks by at most 0.1 eV, though a faint peak can come or go. No larger cell was tried, and no second code has repeated a spectrum. Six measured peaks of crystalline β-Ga₂O₃, In₂O₃ and Mg(OH)₂ were compared with our nearest ones. On the scale that we had fixed beforehand, from the highest peaks of ZnO and MgO, r²SCAN's with a whole hole were 1.0 eV off on average, or 30% of the peaks' spacing, which misses our bar of 15%. That matched different peaks of MgO, so after seeing the spectra we set the scale here on ZnO alone. On it the miss is 0.5 eV (15%) with a whole hole in either functional, which is no fresh test. Half a hole does as well on the oxides, but gives no separate first peak in the hydroxide. The heights weren't checked, and we found no measured spectrum of a film like these or of a defect. Sites with no such form, which can be most of them, give no value. Two sites that lead to one form count once, and a quantity is over those that have it in all its methods. The methods share their atoms, so they can agree on a difference that is only the sample's scatter."], "members": [{"member": "In:Ga:Zn = 0:1:1, cooled at 10 K/ps", "note": "Over 36 values, with a standard error of about 0.04. In 19, the form leaves a lasting rearrangement of the film. In 8, the form lies over another that a wider search found at its site.", "r²SCAN, whole hole": -0.04, "r²SCAN, half a hole": -0.05, "LAK, whole hole": -0.05}, {"member": "In:Ga:Zn = 1:1:1, cooled at 10 K/ps", "note": "Over 71 values, with a standard error of about 0.03. In 12, the form lies over another that a wider search found at its site. In 19, the form leaves a lasting rearrangement of the film.", "r²SCAN, whole hole": -0.1, "r²SCAN, half a hole": -0.16, "LAK, whole hole": -0.11}, {"member": "In:Ga:Zn = 2:1:1, cooled at 10 K/ps", "note": "Over 34 values, with a standard error of about 0.04. In 4, the form lies over another that a wider search found at its site. In 1, the form relaxes to another structure in HSE06. In 16, the form leaves a lasting rearrangement of the film.", "r²SCAN, whole hole": -0.08, "r²SCAN, half a hole": -0.14, "LAK, whole hole": -0.1}, {"member": "In:Ga:Zn = 3:1:1, cooled at 10 K/ps", "note": "Over 34 values, with a standard error of about 0.03. In 10, the form leaves a lasting rearrangement of the film. In 1, the form relaxes to another structure in HSE06. In 5, the form lies over another that a wider search found at its site.", "r²SCAN, whole hole": -0.09, "r²SCAN, half a hole": -0.14, "LAK, whole hole": -0.11}, {"member": "In:Ga:Zn = 4:1:1, cooled at 10 K/ps", "note": "Over 31 values, with a standard error of about 0.05. In 14, the form leaves a lasting rearrangement of the film. In 5, the form lies over another that a wider search found at its site.", "r²SCAN, whole hole": -0.12, "r²SCAN, half a hole": -0.19, "LAK, whole hole": -0.13}, {"member": "In:Ga:Zn = 10:1:1, cooled at 30 K/ps", "note": "Over 33 values, with a standard error of about 0.05. In 7, the form lies over another that a wider search found at its site. In 9, the form leaves a lasting rearrangement of the film. In 2, the form relaxes to another structure in HSE06.", "r²SCAN, whole hole": -0.12, "r²SCAN, half a hole": -0.19, "LAK, whole hole": -0.14}], "agreement": {"margin": 0.07, "all methods": {"on_each_member's_sign": {"agree": 5, "disagree": 0, "too_close_to_tell": 1}, "on_each_pair's_order": {"agree": 2, "disagree": 0, "too_close_to_tell": 13}}, "r²SCAN, half a hole against r²SCAN, whole hole": {"on_each_member's_sign": {"agree": 5, "disagree": 0, "too_close_to_tell": 1}, "on_each_pair's_order": {"agree": 2, "disagree": 0, "too_close_to_tell": 13}, "mean_difference": -0.0533, "mean_absolute_difference_as_percent_of_the_mean_size": 58.2, "mean_absolute_difference_in_changes_between_members_as_percent_of_their_mean_size": null}, "LAK, whole hole against r²SCAN, whole hole": {"on_each_member's_sign": {"agree": 5, "disagree": 0, "too_close_to_tell": 1}, "on_each_pair's_order": {"agree": 2, "disagree": 0, "too_close_to_tell": 13}, "mean_difference": -0.015, "mean_absolute_difference_as_percent_of_the_mean_size": 16.4, "mean_absolute_difference_in_changes_between_members_as_percent_of_their_mean_size": null}}}, {"quantity": "the mean over a film of the change from the perfect film in the mean energy of the most changed O within 4 Å at charge 0, in eV", "methods_and_checks": ["Plane-wave PAW DFT in VASP 6.6.1, with the potentials In_d, Ga_d_GW, Zn, O and H, at 450 eV, in a periodic amorphous cell of about 72 metal atoms, made self-consistent at the one k-point (¼, ¼, ¼). Each run begins with a rough one in PBEsol, which in a charged cell gives a BRMIX warning, as it starts from neutral atoms. Every run is a single point at a structure that r²SCAN relaxed in our DFT code, in a cell that a learned potential had quenched. A defect's structure is a minimum from a search about one site. It needn't be the lowest there, nor its charge the stable one. The cell has one defect for about 100 O, and a uniform background cancels any charge. Its O are matched to the perfect film's by the least movement, which also names any vacant site, and a distance from the defect is from the nearest of that site and its H. The O K edge is the absorption of X-rays by one O's 1s electron, in the dipole approximation, as the mean of three polarisations. The cell is made self-consistent, without spin, with a whole 1s electron or half of one taken from that O and from the cell, in the meta-GGA r²SCAN or LAK. With that density held, the empty levels are found at four special k-points. A line's energy is its level, plus the cost in total energy of the whole hole in the same functional, plus one constant for each method, which puts crystalline ZnO's highest peak at 537.6 eV, the median of seven published spectra, which span 1.1 eV. Lines are Gaussians, 1 eV wide at half height, and there are no vibrations or excitations of a second electron. Everything is for 528 to 548 eV. The edge is where the cross-section first reaches 0.25 Mb, the mean energy is weighted by it, and a peak is a maximum that stands out by 3% of the highest. An initial-state shift is the depth of r²SCAN's 1s level with no hole, less the mean in the perfect cell. For that, the levels of the half of the atoms that lie furthest from the defect are aligned with the perfect cell's. The O is the hydroxyl's, or at a vacancy the one within 4 Å whose level the vacancy changes most, up or down. It's compared with the O at the same site of the perfect film. A film's spectrum would be the mean over all its O. In, Ga and Zn count as bonded to O within 2.65, 2.35 and 2.5 Å, and to H within 2.45, 2.2 and 2.25, and H to O within 1.3. At three sites in r²SCAN with a whole hole, a 3×3×3 mesh in place of the four k-points changed the cross-section by 1% on average, and moved the edge and peaks by at most 0.1 eV, though a faint peak can come or go. No larger cell was tried, and no second code has repeated a spectrum. Six measured peaks of crystalline β-Ga₂O₃, In₂O₃ and Mg(OH)₂ were compared with our nearest ones. On the scale that we had fixed beforehand, from the highest peaks of ZnO and MgO, r²SCAN's with a whole hole were 1.0 eV off on average, or 30% of the peaks' spacing, which misses our bar of 15%. That matched different peaks of MgO, so after seeing the spectra we set the scale here on ZnO alone. On it the miss is 0.5 eV (15%) with a whole hole in either functional, which is no fresh test. Half a hole does as well on the oxides, but gives no separate first peak in the hydroxide. The heights weren't checked, and we found no measured spectrum of a film like these or of a defect. Sites with no such form, which can be most of them, give no value. Two sites that lead to one form count once, and a quantity is over those that have it in all its methods. The methods share their atoms, so they can agree on a difference that is only the sample's scatter."], "members": [{"member": "In:Ga:Zn = 0:1:1, cooled at 10 K/ps", "note": "Over 32 values, with a standard error of about 0.04. In 3, the form leaves a lasting rearrangement of the film.", "r²SCAN, whole hole": 0.04, "r²SCAN, half a hole": -0.04, "LAK, whole hole": 0.04}, {"member": "In:Ga:Zn = 1:1:1, cooled at 10 K/ps", "note": "Over 64 values, with a standard error of about 0.03. In 6, the form is shallow in r²SCAN, and may ionise in a larger cell. In 7, the form leaves a lasting rearrangement of the film.", "r²SCAN, whole hole": -0.06, "r²SCAN, half a hole": -0.14, "LAK, whole hole": -0.06}, {"member": "In:Ga:Zn = 2:1:1, cooled at 10 K/ps", "note": "Over 33 values, with a standard error of about 0.04. In 4, the form leaves a lasting rearrangement of the film. In 3, the form is shallow in r²SCAN, and may ionise in a larger cell. In 1, the form lies over another that a wider search found at its site.", "r²SCAN, whole hole": -0.03, "r²SCAN, half a hole": -0.14, "LAK, whole hole": -0.03}, {"member": "In:Ga:Zn = 3:1:1, cooled at 10 K/ps", "note": "Over 31 values, with a standard error of about 0.04. In 9, the form is shallow in r²SCAN, and may ionise in a larger cell. In 1, the form lies over another that a wider search found at its site. In 5, the form leaves a lasting rearrangement of the film. In 1, the form relaxes to another structure in HSE06.", "r²SCAN, whole hole": -0.07, "r²SCAN, half a hole": -0.17, "LAK, whole hole": -0.07}, {"member": "In:Ga:Zn = 4:1:1, cooled at 10 K/ps", "note": "Over 25 values, with a standard error of about 0.04. In 2, the form relaxes to another structure in HSE06. In 6, the form is shallow in r²SCAN, and may ionise in a larger cell. In 3, the form leaves a lasting rearrangement of the film. In 1, the form lies over another that a wider search found at its site.", "r²SCAN, whole hole": -0.1, "r²SCAN, half a hole": -0.21, "LAK, whole hole": -0.1}, {"member": "In:Ga:Zn = 10:1:1, cooled at 30 K/ps", "note": "Over 26 values, with a standard error of about 0.05. In 11, the form is shallow in r²SCAN, and may ionise in a larger cell. In 4, the form leaves a lasting rearrangement of the film. In 1, the form lies over another that a wider search found at its site. In 1, the form relaxes to another structure in HSE06.", "r²SCAN, whole hole": -0.11, "r²SCAN, half a hole": -0.22, "LAK, whole hole": -0.11}], "agreement": {"margin": 0.07, "all methods": {"on_each_member's_sign": {"agree": 2, "disagree": 0, "too_close_to_tell": 4}, "on_each_pair's_order": {"agree": 5, "disagree": 0, "too_close_to_tell": 10}}, "r²SCAN, half a hole against r²SCAN, whole hole": {"on_each_member's_sign": {"agree": 2, "disagree": 0, "too_close_to_tell": 4}, "on_each_pair's_order": {"agree": 5, "disagree": 0, "too_close_to_tell": 10}, "mean_difference": -0.0983, "mean_absolute_difference_as_percent_of_the_mean_size": null, "mean_absolute_difference_in_changes_between_members_as_percent_of_their_mean_size": null}, "LAK, whole hole against r²SCAN, whole hole": {"on_each_member's_sign": {"agree": 2, "disagree": 0, "too_close_to_tell": 4}, "on_each_pair's_order": {"agree": 5, "disagree": 0, "too_close_to_tell": 10}, "mean_difference": 0.0, "mean_absolute_difference_as_percent_of_the_mean_size": null, "mean_absolute_difference_in_changes_between_members_as_percent_of_their_mean_size": null}}}, {"quantity": "the mean over a film of the edge of the most changed O within 4 Å at charge +2, in eV", "methods_and_checks": ["Plane-wave PAW DFT in VASP 6.6.1, with the potentials In_d, Ga_d_GW, Zn, O and H, at 450 eV, in a periodic amorphous cell of about 72 metal atoms, made self-consistent at the one k-point (¼, ¼, ¼). Each run begins with a rough one in PBEsol, which in a charged cell gives a BRMIX warning, as it starts from neutral atoms. Every run is a single point at a structure that r²SCAN relaxed in our DFT code, in a cell that a learned potential had quenched. A defect's structure is a minimum from a search about one site. It needn't be the lowest there, nor its charge the stable one. The cell has one defect for about 100 O, and a uniform background cancels any charge. Its O are matched to the perfect film's by the least movement, which also names any vacant site, and a distance from the defect is from the nearest of that site and its H. The O K edge is the absorption of X-rays by one O's 1s electron, in the dipole approximation, as the mean of three polarisations. The cell is made self-consistent, without spin, with a whole 1s electron or half of one taken from that O and from the cell, in the meta-GGA r²SCAN or LAK. With that density held, the empty levels are found at four special k-points. A line's energy is its level, plus the cost in total energy of the whole hole in the same functional, plus one constant for each method, which puts crystalline ZnO's highest peak at 537.6 eV, the median of seven published spectra, which span 1.1 eV. Lines are Gaussians, 1 eV wide at half height, and there are no vibrations or excitations of a second electron. Everything is for 528 to 548 eV. The edge is where the cross-section first reaches 0.25 Mb, the mean energy is weighted by it, and a peak is a maximum that stands out by 3% of the highest. An initial-state shift is the depth of r²SCAN's 1s level with no hole, less the mean in the perfect cell. For that, the levels of the half of the atoms that lie furthest from the defect are aligned with the perfect cell's. The O is the hydroxyl's, or at a vacancy the one within 4 Å whose level the vacancy changes most, up or down. It's compared with the O at the same site of the perfect film. A film's spectrum would be the mean over all its O. In, Ga and Zn count as bonded to O within 2.65, 2.35 and 2.5 Å, and to H within 2.45, 2.2 and 2.25, and H to O within 1.3. At three sites in r²SCAN with a whole hole, a 3×3×3 mesh in place of the four k-points changed the cross-section by 1% on average, and moved the edge and peaks by at most 0.1 eV, though a faint peak can come or go. No larger cell was tried, and no second code has repeated a spectrum. Six measured peaks of crystalline β-Ga₂O₃, In₂O₃ and Mg(OH)₂ were compared with our nearest ones. On the scale that we had fixed beforehand, from the highest peaks of ZnO and MgO, r²SCAN's with a whole hole were 1.0 eV off on average, or 30% of the peaks' spacing, which misses our bar of 15%. That matched different peaks of MgO, so after seeing the spectra we set the scale here on ZnO alone. On it the miss is 0.5 eV (15%) with a whole hole in either functional, which is no fresh test. Half a hole does as well on the oxides, but gives no separate first peak in the hydroxide. The heights weren't checked, and we found no measured spectrum of a film like these or of a defect. Sites with no such form, which can be most of them, give no value. Two sites that lead to one form count once, and a quantity is over those that have it in all its methods. The methods share their atoms, so they can agree on a difference that is only the sample's scatter."], "members": [{"member": "In:Ga:Zn = 0:1:1, cooled at 10 K/ps", "note": "Over 36 values, with a standard error of about 0.08. In 19, the form leaves a lasting rearrangement of the film. In 8, the form lies over another that a wider search found at its site.", "r²SCAN, whole hole": 532.46, "r²SCAN, half a hole": 532.46, "LAK, whole hole": 532.33}, {"member": "In:Ga:Zn = 1:1:1, cooled at 10 K/ps", "note": "Over 71 values, with a standard error of about 0.06. In 12, the form lies over another that a wider search found at its site. In 19, the form leaves a lasting rearrangement of the film.", "r²SCAN, whole hole": 531.89, "r²SCAN, half a hole": 531.77, "LAK, whole hole": 531.8}, {"member": "In:Ga:Zn = 2:1:1, cooled at 10 K/ps", "note": "Over 34 values, with a standard error of about 0.09. In 4, the form lies over another that a wider search found at its site. In 1, the form relaxes to another structure in HSE06. In 16, the form leaves a lasting rearrangement of the film.", "r²SCAN, whole hole": 531.74, "r²SCAN, half a hole": 531.6, "LAK, whole hole": 531.64}, {"member": "In:Ga:Zn = 3:1:1, cooled at 10 K/ps", "note": "Over 34 values, with a standard error of about 0.09. In 10, the form leaves a lasting rearrangement of the film. In 1, the form relaxes to another structure in HSE06. In 5, the form lies over another that a wider search found at its site.", "r²SCAN, whole hole": 531.71, "r²SCAN, half a hole": 531.55, "LAK, whole hole": 531.63}, {"member": "In:Ga:Zn = 4:1:1, cooled at 10 K/ps", "note": "Over 31 values, with a standard error of about 0.09. In 14, the form leaves a lasting rearrangement of the film. In 5, the form lies over another that a wider search found at its site.", "r²SCAN, whole hole": 531.52, "r²SCAN, half a hole": 531.36, "LAK, whole hole": 531.44}, {"member": "In:Ga:Zn = 10:1:1, cooled at 30 K/ps", "note": "Over 33 values, with a standard error of about 0.07. In 7, the form lies over another that a wider search found at its site. In 9, the form leaves a lasting rearrangement of the film. In 2, the form relaxes to another structure in HSE06.", "r²SCAN, whole hole": 531.28, "r²SCAN, half a hole": 531.1, "LAK, whole hole": 531.2}], "agreement": {"margin": 0.13, "all methods": {"on_each_member's_sign": {"agree": 6, "disagree": 0}, "on_each_pair's_order": {"agree": 14, "disagree": 0, "too_close_to_tell": 1}}, "r²SCAN, half a hole against r²SCAN, whole hole": {"on_each_member's_sign": {"agree": 6, "disagree": 0}, "on_each_pair's_order": {"agree": 14, "disagree": 0, "too_close_to_tell": 1}, "mean_difference": -0.127, "mean_absolute_difference_as_percent_of_the_mean_size": 0.0, "mean_absolute_difference_in_changes_between_members_as_percent_of_their_mean_size": 14.8}, "LAK, whole hole against r²SCAN, whole hole": {"on_each_member's_sign": {"agree": 6, "disagree": 0}, "on_each_pair's_order": {"agree": 14, "disagree": 0, "too_close_to_tell": 1}, "mean_difference": -0.0933, "mean_absolute_difference_as_percent_of_the_mean_size": 0.0, "mean_absolute_difference_in_changes_between_members_as_percent_of_their_mean_size": 4.5}}}, {"quantity": "the mean over a film of the edge of the most changed O within 4 Å at charge 0, in eV", "methods_and_checks": ["Plane-wave PAW DFT in VASP 6.6.1, with the potentials In_d, Ga_d_GW, Zn, O and H, at 450 eV, in a periodic amorphous cell of about 72 metal atoms, made self-consistent at the one k-point (¼, ¼, ¼). Each run begins with a rough one in PBEsol, which in a charged cell gives a BRMIX warning, as it starts from neutral atoms. Every run is a single point at a structure that r²SCAN relaxed in our DFT code, in a cell that a learned potential had quenched. A defect's structure is a minimum from a search about one site. It needn't be the lowest there, nor its charge the stable one. The cell has one defect for about 100 O, and a uniform background cancels any charge. Its O are matched to the perfect film's by the least movement, which also names any vacant site, and a distance from the defect is from the nearest of that site and its H. The O K edge is the absorption of X-rays by one O's 1s electron, in the dipole approximation, as the mean of three polarisations. The cell is made self-consistent, without spin, with a whole 1s electron or half of one taken from that O and from the cell, in the meta-GGA r²SCAN or LAK. With that density held, the empty levels are found at four special k-points. A line's energy is its level, plus the cost in total energy of the whole hole in the same functional, plus one constant for each method, which puts crystalline ZnO's highest peak at 537.6 eV, the median of seven published spectra, which span 1.1 eV. Lines are Gaussians, 1 eV wide at half height, and there are no vibrations or excitations of a second electron. Everything is for 528 to 548 eV. The edge is where the cross-section first reaches 0.25 Mb, the mean energy is weighted by it, and a peak is a maximum that stands out by 3% of the highest. An initial-state shift is the depth of r²SCAN's 1s level with no hole, less the mean in the perfect cell. For that, the levels of the half of the atoms that lie furthest from the defect are aligned with the perfect cell's. The O is the hydroxyl's, or at a vacancy the one within 4 Å whose level the vacancy changes most, up or down. It's compared with the O at the same site of the perfect film. A film's spectrum would be the mean over all its O. In, Ga and Zn count as bonded to O within 2.65, 2.35 and 2.5 Å, and to H within 2.45, 2.2 and 2.25, and H to O within 1.3. At three sites in r²SCAN with a whole hole, a 3×3×3 mesh in place of the four k-points changed the cross-section by 1% on average, and moved the edge and peaks by at most 0.1 eV, though a faint peak can come or go. No larger cell was tried, and no second code has repeated a spectrum. Six measured peaks of crystalline β-Ga₂O₃, In₂O₃ and Mg(OH)₂ were compared with our nearest ones. On the scale that we had fixed beforehand, from the highest peaks of ZnO and MgO, r²SCAN's with a whole hole were 1.0 eV off on average, or 30% of the peaks' spacing, which misses our bar of 15%. That matched different peaks of MgO, so after seeing the spectra we set the scale here on ZnO alone. On it the miss is 0.5 eV (15%) with a whole hole in either functional, which is no fresh test. Half a hole does as well on the oxides, but gives no separate first peak in the hydroxide. The heights weren't checked, and we found no measured spectrum of a film like these or of a defect. Sites with no such form, which can be most of them, give no value. Two sites that lead to one form count once, and a quantity is over those that have it in all its methods. The methods share their atoms, so they can agree on a difference that is only the sample's scatter."], "members": [{"member": "In:Ga:Zn = 0:1:1, cooled at 10 K/ps", "note": "Over 32 values, with a standard error of about 0.07. In 3, the form leaves a lasting rearrangement of the film.", "r²SCAN, whole hole": 532.26, "r²SCAN, half a hole": 532.16, "LAK, whole hole": 532.17}, {"member": "In:Ga:Zn = 1:1:1, cooled at 10 K/ps", "note": "Over 64 values, with a standard error of about 0.06. In 6, the form is shallow in r²SCAN, and may ionise in a larger cell. In 7, the form leaves a lasting rearrangement of the film.", "r²SCAN, whole hole": 531.78, "r²SCAN, half a hole": 531.63, "LAK, whole hole": 531.72}, {"member": "In:Ga:Zn = 2:1:1, cooled at 10 K/ps", "note": "Over 33 values, with a standard error of about 0.07. In 4, the form leaves a lasting rearrangement of the film. In 3, the form is shallow in r²SCAN, and may ionise in a larger cell. In 1, the form lies over another that a wider search found at its site.", "r²SCAN, whole hole": 531.43, "r²SCAN, half a hole": 531.23, "LAK, whole hole": 531.36}, {"member": "In:Ga:Zn = 3:1:1, cooled at 10 K/ps", "note": "Over 31 values, with a standard error of about 0.12. In 9, the form is shallow in r²SCAN, and may ionise in a larger cell. In 1, the form lies over another that a wider search found at its site. In 5, the form leaves a lasting rearrangement of the film. In 1, the form relaxes to another structure in HSE06.", "r²SCAN, whole hole": 531.54, "r²SCAN, half a hole": 531.32, "LAK, whole hole": 531.49}, {"member": "In:Ga:Zn = 4:1:1, cooled at 10 K/ps", "note": "Over 25 values, with a standard error of about 0.11. In 2, the form relaxes to another structure in HSE06. In 6, the form is shallow in r²SCAN, and may ionise in a larger cell. In 3, the form leaves a lasting rearrangement of the film. In 1, the form lies over another that a wider search found at its site.", "r²SCAN, whole hole": 531.5, "r²SCAN, half a hole": 531.27, "LAK, whole hole": 531.45}, {"member": "In:Ga:Zn = 10:1:1, cooled at 30 K/ps", "note": "Over 26 values, with a standard error of about 0.07. In 11, the form is shallow in r²SCAN, and may ionise in a larger cell. In 4, the form leaves a lasting rearrangement of the film. In 1, the form lies over another that a wider search found at its site. In 1, the form relaxes to another structure in HSE06.", "r²SCAN, whole hole": 531.29, "r²SCAN, half a hole": 531.07, "LAK, whole hole": 531.24}], "agreement": {"margin": 0.17, "all methods": {"on_each_member's_sign": {"agree": 6, "disagree": 0}, "on_each_pair's_order": {"agree": 11, "disagree": 0, "too_close_to_tell": 4}}, "r²SCAN, half a hole against r²SCAN, whole hole": {"on_each_member's_sign": {"agree": 6, "disagree": 0}, "on_each_pair's_order": {"agree": 11, "disagree": 0, "too_close_to_tell": 4}, "mean_difference": -0.187, "mean_absolute_difference_as_percent_of_the_mean_size": 0.0, "mean_absolute_difference_in_changes_between_members_as_percent_of_their_mean_size": 14.8}, "LAK, whole hole against r²SCAN, whole hole": {"on_each_member's_sign": {"agree": 6, "disagree": 0}, "on_each_pair's_order": {"agree": 11, "disagree": 0, "too_close_to_tell": 4}, "mean_difference": -0.0617, "mean_absolute_difference_as_percent_of_the_mean_size": 0.0, "mean_absolute_difference_in_changes_between_members_as_percent_of_their_mean_size": 4.5}}}, {"quantity": "the mean over a film of the mean energy of the most changed O within 4 Å at charge +2, in eV", "methods_and_checks": ["Plane-wave PAW DFT in VASP 6.6.1, with the potentials In_d, Ga_d_GW, Zn, O and H, at 450 eV, in a periodic amorphous cell of about 72 metal atoms, made self-consistent at the one k-point (¼, ¼, ¼). Each run begins with a rough one in PBEsol, which in a charged cell gives a BRMIX warning, as it starts from neutral atoms. Every run is a single point at a structure that r²SCAN relaxed in our DFT code, in a cell that a learned potential had quenched. A defect's structure is a minimum from a search about one site. It needn't be the lowest there, nor its charge the stable one. The cell has one defect for about 100 O, and a uniform background cancels any charge. Its O are matched to the perfect film's by the least movement, which also names any vacant site, and a distance from the defect is from the nearest of that site and its H. The O K edge is the absorption of X-rays by one O's 1s electron, in the dipole approximation, as the mean of three polarisations. The cell is made self-consistent, without spin, with a whole 1s electron or half of one taken from that O and from the cell, in the meta-GGA r²SCAN or LAK. With that density held, the empty levels are found at four special k-points. A line's energy is its level, plus the cost in total energy of the whole hole in the same functional, plus one constant for each method, which puts crystalline ZnO's highest peak at 537.6 eV, the median of seven published spectra, which span 1.1 eV. Lines are Gaussians, 1 eV wide at half height, and there are no vibrations or excitations of a second electron. Everything is for 528 to 548 eV. The edge is where the cross-section first reaches 0.25 Mb, the mean energy is weighted by it, and a peak is a maximum that stands out by 3% of the highest. An initial-state shift is the depth of r²SCAN's 1s level with no hole, less the mean in the perfect cell. For that, the levels of the half of the atoms that lie furthest from the defect are aligned with the perfect cell's. The O is the hydroxyl's, or at a vacancy the one within 4 Å whose level the vacancy changes most, up or down. It's compared with the O at the same site of the perfect film. A film's spectrum would be the mean over all its O. In, Ga and Zn count as bonded to O within 2.65, 2.35 and 2.5 Å, and to H within 2.45, 2.2 and 2.25, and H to O within 1.3. At three sites in r²SCAN with a whole hole, a 3×3×3 mesh in place of the four k-points changed the cross-section by 1% on average, and moved the edge and peaks by at most 0.1 eV, though a faint peak can come or go. No larger cell was tried, and no second code has repeated a spectrum. Six measured peaks of crystalline β-Ga₂O₃, In₂O₃ and Mg(OH)₂ were compared with our nearest ones. On the scale that we had fixed beforehand, from the highest peaks of ZnO and MgO, r²SCAN's with a whole hole were 1.0 eV off on average, or 30% of the peaks' spacing, which misses our bar of 15%. That matched different peaks of MgO, so after seeing the spectra we set the scale here on ZnO alone. On it the miss is 0.5 eV (15%) with a whole hole in either functional, which is no fresh test. Half a hole does as well on the oxides, but gives no separate first peak in the hydroxide. The heights weren't checked, and we found no measured spectrum of a film like these or of a defect. Sites with no such form, which can be most of them, give no value. Two sites that lead to one form count once, and a quantity is over those that have it in all its methods. The methods share their atoms, so they can agree on a difference that is only the sample's scatter."], "members": [{"member": "In:Ga:Zn = 0:1:1, cooled at 10 K/ps", "note": "Over 36 values, with a standard error of about 0.03. In 19, the form leaves a lasting rearrangement of the film. In 8, the form lies over another that a wider search found at its site.", "r²SCAN, whole hole": 538.65, "r²SCAN, half a hole": 539.02, "LAK, whole hole": 538.59}, {"member": "In:Ga:Zn = 1:1:1, cooled at 10 K/ps", "note": "Over 71 values, with a standard error of about 0.03. In 12, the form lies over another that a wider search found at its site. In 19, the form leaves a lasting rearrangement of the film.", "r²SCAN, whole hole": 538.46, "r²SCAN, half a hole": 538.68, "LAK, whole hole": 538.41}, {"member": "In:Ga:Zn = 2:1:1, cooled at 10 K/ps", "note": "Over 34 values, with a standard error of about 0.05. In 4, the form lies over another that a wider search found at its site. In 1, the form relaxes to another structure in HSE06. In 16, the form leaves a lasting rearrangement of the film.", "r²SCAN, whole hole": 538.49, "r²SCAN, half a hole": 538.68, "LAK, whole hole": 538.45}, {"member": "In:Ga:Zn = 3:1:1, cooled at 10 K/ps", "note": "Over 34 values, with a standard error of about 0.05. In 10, the form leaves a lasting rearrangement of the film. In 1, the form relaxes to another structure in HSE06. In 5, the form lies over another that a wider search found at its site.", "r²SCAN, whole hole": 538.35, "r²SCAN, half a hole": 538.52, "LAK, whole hole": 538.31}, {"member": "In:Ga:Zn = 4:1:1, cooled at 10 K/ps", "note": "Over 31 values, with a standard error of about 0.05. In 14, the form leaves a lasting rearrangement of the film. In 5, the form lies over another that a wider search found at its site.", "r²SCAN, whole hole": 538.32, "r²SCAN, half a hole": 538.46, "LAK, whole hole": 538.29}, {"member": "In:Ga:Zn = 10:1:1, cooled at 30 K/ps", "note": "Over 33 values, with a standard error of about 0.05. In 7, the form lies over another that a wider search found at its site. In 9, the form leaves a lasting rearrangement of the film. In 2, the form relaxes to another structure in HSE06.", "r²SCAN, whole hole": 538.23, "r²SCAN, half a hole": 538.3, "LAK, whole hole": 538.2}], "agreement": {"margin": 0.07, "all methods": {"on_each_member's_sign": {"agree": 6, "disagree": 0}, "on_each_pair's_order": {"agree": 13, "disagree": 0, "too_close_to_tell": 2}}, "r²SCAN, half a hole against r²SCAN, whole hole": {"on_each_member's_sign": {"agree": 6, "disagree": 0}, "on_each_pair's_order": {"agree": 13, "disagree": 0, "too_close_to_tell": 2}, "mean_difference": 0.193, "mean_absolute_difference_as_percent_of_the_mean_size": 0.0, "mean_absolute_difference_in_changes_between_members_as_percent_of_their_mean_size": 64.7}, "LAK, whole hole against r²SCAN, whole hole": {"on_each_member's_sign": {"agree": 6, "disagree": 0}, "on_each_pair's_order": {"agree": 13, "disagree": 0, "too_close_to_tell": 2}, "mean_difference": -0.0417, "mean_absolute_difference_as_percent_of_the_mean_size": 0.0, "mean_absolute_difference_in_changes_between_members_as_percent_of_their_mean_size": 7.7}}}, {"quantity": "the mean over a film of the mean energy of the most changed O within 4 Å at charge 0, in eV", "methods_and_checks": ["Plane-wave PAW DFT in VASP 6.6.1, with the potentials In_d, Ga_d_GW, Zn, O and H, at 450 eV, in a periodic amorphous cell of about 72 metal atoms, made self-consistent at the one k-point (¼, ¼, ¼). Each run begins with a rough one in PBEsol, which in a charged cell gives a BRMIX warning, as it starts from neutral atoms. Every run is a single point at a structure that r²SCAN relaxed in our DFT code, in a cell that a learned potential had quenched. A defect's structure is a minimum from a search about one site. It needn't be the lowest there, nor its charge the stable one. The cell has one defect for about 100 O, and a uniform background cancels any charge. Its O are matched to the perfect film's by the least movement, which also names any vacant site, and a distance from the defect is from the nearest of that site and its H. The O K edge is the absorption of X-rays by one O's 1s electron, in the dipole approximation, as the mean of three polarisations. The cell is made self-consistent, without spin, with a whole 1s electron or half of one taken from that O and from the cell, in the meta-GGA r²SCAN or LAK. With that density held, the empty levels are found at four special k-points. A line's energy is its level, plus the cost in total energy of the whole hole in the same functional, plus one constant for each method, which puts crystalline ZnO's highest peak at 537.6 eV, the median of seven published spectra, which span 1.1 eV. Lines are Gaussians, 1 eV wide at half height, and there are no vibrations or excitations of a second electron. Everything is for 528 to 548 eV. The edge is where the cross-section first reaches 0.25 Mb, the mean energy is weighted by it, and a peak is a maximum that stands out by 3% of the highest. An initial-state shift is the depth of r²SCAN's 1s level with no hole, less the mean in the perfect cell. For that, the levels of the half of the atoms that lie furthest from the defect are aligned with the perfect cell's. The O is the hydroxyl's, or at a vacancy the one within 4 Å whose level the vacancy changes most, up or down. It's compared with the O at the same site of the perfect film. A film's spectrum would be the mean over all its O. In, Ga and Zn count as bonded to O within 2.65, 2.35 and 2.5 Å, and to H within 2.45, 2.2 and 2.25, and H to O within 1.3. At three sites in r²SCAN with a whole hole, a 3×3×3 mesh in place of the four k-points changed the cross-section by 1% on average, and moved the edge and peaks by at most 0.1 eV, though a faint peak can come or go. No larger cell was tried, and no second code has repeated a spectrum. Six measured peaks of crystalline β-Ga₂O₃, In₂O₃ and Mg(OH)₂ were compared with our nearest ones. On the scale that we had fixed beforehand, from the highest peaks of ZnO and MgO, r²SCAN's with a whole hole were 1.0 eV off on average, or 30% of the peaks' spacing, which misses our bar of 15%. That matched different peaks of MgO, so after seeing the spectra we set the scale here on ZnO alone. On it the miss is 0.5 eV (15%) with a whole hole in either functional, which is no fresh test. Half a hole does as well on the oxides, but gives no separate first peak in the hydroxide. The heights weren't checked, and we found no measured spectrum of a film like these or of a defect. Sites with no such form, which can be most of them, give no value. Two sites that lead to one form count once, and a quantity is over those that have it in all its methods. The methods share their atoms, so they can agree on a difference that is only the sample's scatter."], "members": [{"member": "In:Ga:Zn = 0:1:1, cooled at 10 K/ps", "note": "Over 32 values, with a standard error of about 0.04. In 3, the form leaves a lasting rearrangement of the film.", "r²SCAN, whole hole": 538.72, "r²SCAN, half a hole": 539.03, "LAK, whole hole": 538.67}, {"member": "In:Ga:Zn = 1:1:1, cooled at 10 K/ps", "note": "Over 64 values, with a standard error of about 0.03. In 6, the form is shallow in r²SCAN, and may ionise in a larger cell. In 7, the form leaves a lasting rearrangement of the film.", "r²SCAN, whole hole": 538.51, "r²SCAN, half a hole": 538.69, "LAK, whole hole": 538.48}, {"member": "In:Ga:Zn = 2:1:1, cooled at 10 K/ps", "note": "Over 33 values, with a standard error of about 0.05. In 4, the form leaves a lasting rearrangement of the film. In 3, the form is shallow in r²SCAN, and may ionise in a larger cell. In 1, the form lies over another that a wider search found at its site.", "r²SCAN, whole hole": 538.44, "r²SCAN, half a hole": 538.55, "LAK, whole hole": 538.42}, {"member": "In:Ga:Zn = 3:1:1, cooled at 10 K/ps", "note": "Over 31 values, with a standard error of about 0.05. In 9, the form is shallow in r²SCAN, and may ionise in a larger cell. In 1, the form lies over another that a wider search found at its site. In 5, the form leaves a lasting rearrangement of the film. In 1, the form relaxes to another structure in HSE06.", "r²SCAN, whole hole": 538.41, "r²SCAN, half a hole": 538.53, "LAK, whole hole": 538.39}, {"member": "In:Ga:Zn = 4:1:1, cooled at 10 K/ps", "note": "Over 25 values, with a standard error of about 0.06. In 2, the form relaxes to another structure in HSE06. In 6, the form is shallow in r²SCAN, and may ionise in a larger cell. In 3, the form leaves a lasting rearrangement of the film. In 1, the form lies over another that a wider search found at its site.", "r²SCAN, whole hole": 538.34, "r²SCAN, half a hole": 538.44, "LAK, whole hole": 538.32}, {"member": "In:Ga:Zn = 10:1:1, cooled at 30 K/ps", "note": "Over 26 values, with a standard error of about 0.05. In 11, the form is shallow in r²SCAN, and may ionise in a larger cell. In 4, the form leaves a lasting rearrangement of the film. In 1, the form lies over another that a wider search found at its site. In 1, the form relaxes to another structure in HSE06.", "r²SCAN, whole hole": 538.25, "r²SCAN, half a hole": 538.31, "LAK, whole hole": 538.23}], "agreement": {"margin": 0.08, "all methods": {"on_each_member's_sign": {"agree": 6, "disagree": 0}, "on_each_pair's_order": {"agree": 12, "disagree": 0, "too_close_to_tell": 3}}, "r²SCAN, half a hole against r²SCAN, whole hole": {"on_each_member's_sign": {"agree": 6, "disagree": 0}, "on_each_pair's_order": {"agree": 12, "disagree": 0, "too_close_to_tell": 3}, "mean_difference": 0.147, "mean_absolute_difference_as_percent_of_the_mean_size": 0.0, "mean_absolute_difference_in_changes_between_members_as_percent_of_their_mean_size": 51.9}, "LAK, whole hole against r²SCAN, whole hole": {"on_each_member's_sign": {"agree": 6, "disagree": 0}, "on_each_pair's_order": {"agree": 12, "disagree": 0, "too_close_to_tell": 3}, "mean_difference": -0.0267, "mean_absolute_difference_as_percent_of_the_mean_size": 0.0, "mean_absolute_difference_in_changes_between_members_as_percent_of_their_mean_size": 6.2}}}]}